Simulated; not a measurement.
{"formula": "K5AuP2", "space_group": "P6_3/mmc", "property": "point defect", "of": {"defect": "K vacancy", "site": ["K", "4f", "1/3", "2/3", 0.049]}, "method": {"name": "r²SCAN+rVV10 supercell at one k-point, searched from several starting structures in PBEsol, corrected for its size, and set against HSE06's band edges", "program": "VASP 6.6.1, with our DFT code for the band edges and the permittivity, and pydefect 0.10.1 for the correction"}, "notes": ["Charges from +1 to −1 were calculated, in a supercell of 48 atoms whose images lie 9.7 Å apart. There, at one mean-value k-point, away from Γ, VASP relaxed nine defect structures with PBEsol, and then, with r²SCAN+rVV10, the best at each charge that the defect held. A relaxation stops, often at its first step in the second functional, once it is predicted to gain under 4 meV more in the first or 8 meV in the second, and that gain is counted. One that runs out of steps may have up to 50 meV left. The size correction (after Kumagai and Oba) uses a static permittivity of 7.5 to 19.8 by axis. Of three sites it is on the one that is lowest at a charge of −1, by 0.26 and 0.35 eV in PBEsol. Its other charges were started only there, and on another site its levels may differ."], "caution": "Some of these results are doubtful; see the notes after them.", "structure": {"cell": {"a": 5.597, "c": 18.645}, "sites": [["K", "2c", "1/3", "2/3", 0.25], ["K", "4e", 0, 0, 0.1466], ["K", "4f", "1/3", "2/3", 0.049], ["Au", "2d", "1/3", "2/3", 0.75], ["P", "4f", "1/3", "2/3", 0.6221]], "relaxed_in": "r²SCAN+rVV10", "starting_structure": "a measured one from the Crystallography Open Database"}, "values": {"host_band_gap_eV": 1.23, "stable_charges": [0, -1], "further_charges_may_be_stable": true, "transition_levels": [{"charges": "0/-1", "above_valence_band_eV": null, "below_conduction_band_eV": null}], "formation_energy_with_fermi_level_at_valence_band_top_eV": {"0": null, "-1": 1.1}, "formation_energy_with_fermi_level_in_mid_gap_eV": 0.49, "growth_for_these_energies": {"favours_the_defect": "most", "chemical_potentials_from_elements_at_0_K_eV": {"K": -0.21}, "in_equilibrium_with": ["solid K₂AuP from the Materials Project", "solid K₅P₄ (structure by analogy)"]}, "opposite_growth": {"chemical_potentials_from_elements_at_0_K_eV": {"K": 0.0}, "in_equilibrium_with": ["elemental K"], "adds_to_formation_energy_eV": 0.21}}, "ground_state": {"method": "r²SCAN+rVV10", "program": "our DFT code", "energy_above_hull_meV_per_atom": 0, "magnetic_order": "none"}, "notes_on_the_results": {"notes": ["Aligned by the mean electrostatic potential, HSE06's valence-band top lies 0.28 eV below r²SCAN+rVV10's, and its conduction-band bottom 0.13 eV above r²SCAN+rVV10's, whose gap is 0.83 eV with the supercell's settings. These values leave out spin–orbit coupling, which hardly changes the ground state's gap. Unless it is said below, a deep level stays put while those edges move, so its depth changes by that edge's shift.", "The level (0/−1) isn't settled: at a charge of 0, the search for a trapped hole found only one that has at most a quarter of its orbital on any one atom, and whose depth this method can't give. Such a carrier can still be a small polaron that one atom shares with its neighbours. By r²SCAN or r²SCAN+rVV10, with the self-interaction taken out, most that we examined had over two thirds of their orbital on seven atoms. It isn't known whether the defect can turn positive.", "At a charge of −1, its 4 nearest P (at first 3.19 to 3.51 Å away) move by up to 0.4 Å outwards, and its 7 nearest K (at first 3.71 to 3.75 Å away) move by up to 0.6 Å outwards and 0.6 Å inwards.", "These further numbers aren't settled. A state at a charge of 0 isn't counted, since a carrier might trap itself more deeply. If it is counted, then by r²SCAN+rVV10's own states, at +1, 0 and −1, (0/−1) lies 0.16 eV above the valence-band top. A carrier in a wide orbital is counted from its band edge there, and moves with it from r²SCAN to HSE06. The energy of a hole in a wide orbital depends on the cell. At its one k-point, the perfect crystal's highest filled level lies 0.08 eV below the valence-band top. At a charge of 0 the search for a trapped hole found one that is bound by 0.56 eV, but only 17% of it lies on its leading atom. The distortion that traps the hole costs 0.21 eV, so that its light would peak at 0.45 eV.", "These numbers aren't settled, and are only for information. With the Fermi level at the valence-band top, the formation energy came out at 0.87 eV or less at a charge of 0. A bound isn't a run's energy, but that of the next charge with a weakly bound carrier added.", "With the Fermi level at the valence-band top, the formation energy is 1.19 eV at a charge of +1. By these runs that charge is never stable, and in a larger cell the defect may not keep it.", "With the Fermi level less than 0.12 eV below the conduction-band bottom its energy is below zero, so it would form until it had pushed the Fermi level back.", "The remaining notes are on the crystal's structure and ground state.", "At its size, the gap in r²SCAN+rVV10 is typically 20 to 40% too narrow, by our tests, and can be under half the real one."], "on_the_method": {"known_error": "This sort of defect wasn't checked systematically, but donors' levels deeper than 0.1 eV were 0.4 eV from measured ones on average, and anion vacancies' 0.6 eV; formation energies were 0.5 eV off for Schottky and Frenkel pairs, nearly all in halides, and a like calculation of neutral oxygen vacancies was 0.8 eV off."}}, "run_times": {"this_property": ["Our DFT code, r²SCAN single point, 2 runs (16 atoms): 14 s (32 k-points) and 22 s (98 k-points) on 4 vCPUs (AMD EPYC).", "Our DFT code, r²SCAN single point with band energies (16 atoms, 72 k-points, bands at 47 k-points): 10 s on 16 vCPUs (AMD EPYC).", "Our DFT code, r²SCAN single point with band energies (16 atoms, 72 k-points, bands at 8 k-points): 22 s on 4 vCPUs (AMD EPYC).", "Our DFT code, HSE06 single point with band energies (16 atoms, 50 k-points, bands at 1 k-point): 73 s on 32 vCPUs (AMD EPYC).", "Our DFT code, r²SCAN single point with band energies (16 atoms, 54 k-points, bands at 4 k-points): 12 s on 4 vCPUs (AMD EPYC).", "Our DFT code, r²SCAN DFPT Γ-point phonons, permittivity and Born charges with their ground state (16 atoms, 72 k-points, further k-points of its own for the field's response): 91 s on 16 vCPUs (AMD EPYC).", "Our DFT code, r²SCAN DFPT Γ-point phonons with their ground state (16 atoms, 243 k-points): 1.7 min on 16 vCPUs (AMD EPYC).", "pydefect, finite-size charge corrections, 18 runs: 2 to 4 s each on 4 vCPUs (AMD EPYC), summing to 51 s.", "Its runs, timed or not, include those on the perfect crystal, and any on an element, but not those behind its hull of competing phases."]}}